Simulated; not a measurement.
{"formula": "Hg3BeTe4", "space_group": "I-42m", "property": "piezoelectric response", "method": {"name": "r²SCAN+rVV10, from the Berry phases and stresses of strained cells, the Born charges and the vibrations at Γ, at 0 K, with the response to a field in r²SCAN", "program": "dft", "known_error": "In our tests of r²SCAN on three crystals like wurtzite, d₃₃ was 2 to 20% from the measured one, and a soft crystal's coefficients, or those whose electrons' and atoms' parts largely cancel, can be much further off."}, "notes": ["The coefficients are the independent ones of one domain, in Voigt's notation, with x along a and y in the plane of a and b. e is for a held strain, and d for a free crystal.", "The remaining notes are on the crystal's structure and ground state.", "The ground state's two gaps alone don't show whether spin–orbit coupling has inverted the bands.", "With spin–orbit coupling a gap in r²SCAN+rVV10 is usually too narrow, unless the bands are inverted, so it needn't be nearer the real one than the gap without."], "caution": "Some of these results are doubtful; see the notes after them.", "values": {"largest_longitudinal_e_C_per_m2": 0.17, "largest_longitudinal_d_pC_per_N": 3.6, "largest_shear_d_pC_per_N": 9.3, "size_of_hydrostatic_d_pC_per_N": 0.0, "largest_longitudinal_g_mV_m_per_N": 20.8, "largest_thickness_coupling_k2_percent": 0.2, "largest_shear_thickness_coupling_k2_percent": null, "largest_clamped_film_e31f_C_per_m2": 0.22, "largest_harvesting_figure_GPa": 0.3, "e_C_per_m2": {"e14": -0.22, "e36": 0.0}, "d_pC_per_N": {"d14": -9.3, "d36": 0.0}, "elastic_constants_GPa": {"C11": 62.5, "C12": 40.1, "C13": 40.2, "C33": 61.2, "C44": 23.9, "C66": 25.3}}, "structure": {"cell": {"a": 6.3, "c": 12.514}, "sites": [["Hg", "2a", 0, 0, 0], ["Hg", "4d", 0, 0.5, 0.25], ["Be", "2b", 0, 0, 0.5], ["Te", "8i", 0.2239, 0.2239, 0.3861]], "relaxed_in": "r²SCAN+rVV10", "starting_structure": "a calculated one from the Alexandria database"}, "ground_state": {"method": "r²SCAN+rVV10", "program": "dft", "energy_above_hull_meV_per_atom": 14, "magnetic_order": "none"}, "notes_on_the_results": {"notes": ["The longitudinal e is largest in size along (x, y, z) = (0.58, 0.58, 0.58), at −0.17 C/m². Of that, +0.95 comes from the electrons with the atoms held, and −1.12 from the atoms' shifts.", "A plate's most nearly longitudinal thickness vibration has a coupling k² of up to 0.2%, with the plate's normal along (x, y, z) = (0.58, 0.58, 0.57). Along it, the static permittivity with the cell held is 19.2, and the stiffness against stretching is 80 GPa. A shear thickness vibration's k² is too unsure to count as a result, since a small error in the forces would change it by more than a quarter.", "In a film that its substrate holds in the plane, the transverse coefficient e₃₁,f, which is the charge on its faces for a stretch in the plane, is up to 0.22 C/m² in size, with the film's normal along a. With that normal, e₃₁,f is −0.22 C/m² for a stretch along (x, y, z) = (0.00, 0.71, 0.71), against +0.22 for one across that. Of the −0.22, +0.82 comes from the electrons with the atoms held, and −1.04 from the atoms' shifts, to which the vibration at 100 cm⁻¹ (57% Hg and 42% Te, by kinetic energy) gives −0.53. The harvesting figure e₃₁,f²/ε is up to 0.3 GPa, with the normal along (x, y, z) = (0.53, 0.53, 0.66), where the film's relative permittivity is 19.1.", "In size, the largest longitudinal d is 3.6 pC/N, along (x, y, z) = (0.58, 0.58, 0.58). The largest voltage coefficient g of a plate with electrodes on its faces, which is d over the free crystal's permittivity, both along its normal, is 20.8 mV m/N, along (x, y, z) = (0.57, 0.57, 0.59). The largest shear coefficient of any cut is 9.3 pC/N in size, with the field along a, and the shear in the plane normal to the field. The crystal isn't polar, so an equal pressure on all sides gives no polarisation.", "Those oversensitive figures came out as follows: the shear k² 1.2%.", "The electrons' and the atoms' parts largely cancel, so e and the figures that follow from it are rough.", "The lowest vibration at Γ, at 19 cm⁻¹, is too near zero to tell whether the crystal would distort.", "Spin–orbit coupling more than halves the gap in r²SCAN+rVV10, so these values, which leave it out, may be far off.", "The remaining notes are on the crystal's structure and ground state.", "In r²SCAN+rVV10, a gap as narrow as this crystal's is often half the real one, or less."]}, "run_times": {"this_property": ["r²SCAN+rVV10 finite-difference Γ-point phonons with their ground state (8 atoms, 147 k-points): 62 s on 16 vCPUs (AMD EPYC).", "r²SCAN DFPT permittivity and Born charges with their ground state (8 atoms, 147 k-points, further k-points of its own for the field's response): 54 s on 16 vCPUs (AMD EPYC).", "r²SCAN+rVV10 single point with Berry-phase polarisation, 3 runs (8 atoms, 7×7×7 k-mesh): 87 s to 2.2 min each on 4 vCPUs, summing to 5.3 min.", "r²SCAN+rVV10 single point with Berry-phase polarisation, 2 runs (8 atoms, 7×7×7 k-mesh): 52 to 60 s each on 16 vCPUs (AMD EPYC).", "Together these used 82 vCPU-minutes."]}}